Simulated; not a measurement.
{"formula": "Zr5Co2Rh", "space_group": "I4/mcm", "property": "magnetic ground state among collinear orders", "method": {"name": "r²SCAN", "program": "dft", "known_error": "On metals of V to Ni other than oxides and halides in our tests, it told rightly whether a magnet has a net moment or is an antiferromagnet in 82 of 96, made strong magnets' net moments 14% too large on average, and gave moments to 13 of 22 that have no magnetic order. Its competing phases and elements may have used any of our builds. Put on one zero, their energies agreed within 0.13 meV per atom in nine of ten, but about one magnetic run in fifty ended in another state."}, "notes": ["r²SCAN puts the magnetic metals Cr, Fe and Co too low in energy beside many of their compounds, so one that has been made can seem unstable, most of all where that element is among its competing phases."], "values": {"magnetic_order": "none", "kind_of_order_is_decided_in_this_method": true, "net_moment_μB_per_formula_unit": 0.0}, "structure": {"cell": {"a": 6.628, "c": 13.371}, "sites": [["Zr", "4c", 0, 0, 0], ["Zr", "16l", 0.1676, 0.6676, 0.1448], ["Co", "8h", 0.3694, 0.8694, 0], ["Rh", "4a", 0, 0, 0.25]], "relaxed_in": "r²SCAN", "starting_structure": "a calculated one from the Alexandria database"}, "ground_state": {"method": "r²SCAN", "program": "dft", "energy_above_hull_meV_per_atom": 73}, "notes_on_the_results": {"notes": ["No lower state came from starting with parallel or opposed spins."]}}